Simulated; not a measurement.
{"formula": "KLiTiN2", "space_group": "C2/m", "property": "refractive index and optical absorption", "method": {"name": "r²SCAN by independent particles, moved to HSE06's gap, without excitons, local fields, phonons or spin–orbit coupling", "program": "dft", "known_error": "In our tests on 54 crystals with direct gaps over 1.2 eV, it missed the refractive index measured below the gap by 3% on average, while Abbe numbers were about a quarter too high, and absorption near the edge was often only half the measured."}, "notes": ["The onsets share the error of HSE06's gap. In our tests on 150 semiconductors to which it gave 1 to 4 eV, HSE06 missed the measured gap by 0.3 eV on average, and was up to about 1 eV too narrow in ionic ones.", "Coordinates of k are in the reciprocal axes of the conventional cell.", "The remaining notes are on the crystal's structure and ground state.", "The gap in r²SCAN is typically 20 to 30% too narrow, by our tests."], "structure": {"cell": {"a": 10.988, "b": 3.426, "c": 7.867, "beta": 100.62}, "sites": [["K", "4i", 0.158, 0, 0.1373], ["Li", "4i", 0.1897, 0, 0.5445], ["Ti", "4i", 0.4473, 0, 0.3298], ["N", "4i", 0.1097, 0, 0.7769], ["N", "4i", 0.3853, 0, 0.5424]], "relaxed_in": "r²SCAN", "starting_structure": "a calculated one from the Alexandria database"}, "values": {"refractive_index_at_long_wavelengths": 2.19, "electronic_permittivity": 4.81, "refractive_index_at_589_nm": 2.31, "refractive_index_at_589_nm_by_polarisation": {"along a": 2.16, "perpendicular to the ab plane": 2.33, "along b": 2.43}, "birefringence_at_long_wavelengths": 0.209, "birefringence_at_589_nm": 0.262, "abbe_number": 13, "onset_of_direct_absorption_at_1_per_μm_eV": 3.36, "onset_above_band_gap_eV": 0.37, "onset_of_direct_absorption_at_10_per_μm_eV": 3.59, "direct_absorption_at_589_nm_per_μm": 0, "efficiency_of_an_ideal_solar_cell_0.5_μm_thick_by_direct_absorption_percent": 1.7}, "ground_state": {"method": "r²SCAN", "program": "dft", "energy_above_hull_meV_per_atom": 29, "magnetic_order": "none"}, "notes_on_the_results": {"notes": ["Every transition is moved up by 0.74 eV, which makes the least direct gap 3.36 eV, as in HSE06. The band gap in HSE06 is 2.99 eV, and without phonons nothing is absorbed between the two.", "The transition across r²SCAN's least direct gap, at the zone-boundary point k = (0.5, 0.5, 0), is weak: its Kane energy 2|p|²/m is 0.40 eV, as a mean over polarisations. The first transition at that point whose mean Kane energy is 1 eV or more lies 1.13 eV higher.", "Some polarisation reaches 1 per μm at 3.36 eV, and at 3.58 eV all of them do, a spread of 0.22 eV. The first polarisation lies along b and the last at 47° from c, 90° apart.", "Up to 10 eV, the mean ε₂, smoothed by 0.1 eV, has peaks of 2.6 at 3.8 eV, 7.7 at 5.6 eV and 5.7 at 7.5 eV.", "Sunlight (AM1.5G) offers 1.9 mA/cm² above the band gap of 2.99 eV, of which a film 500 nm thick on a mirror, with no reflection at its front, absorbs 0.7 by direct transitions. With only the radiative loss of a perfect absorber with that gap, a film's efficiency would be 1.7%. With so indirect a gap a real film also absorbs with a phonon's help, as silicon does, and could be far more efficient."]}, "run_times": {"this_property": ["HSE06 single point with band energies (10 atoms, 81 k-points, bands at 10 k-points): 8 s on 16 vCPUs (AMD EPYC).", "r²SCAN single point with independent-particle optics (10 atoms, 120 k-points, 60-point k-mesh for the optics, 76 bands, k·p interpolation between the k-points): 41 s on 4 vCPUs (Intel Xeon).", "r²SCAN single point with independent-particle optics (10 atoms, 120 k-points, 1 k-point for the optics, 27 empty bands): 14 s on 4 vCPUs (Intel Xeon).", "Together these used 5.8 vCPU-minutes."]}}